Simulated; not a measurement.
{"formula": "Ca3InN3", "space_group": "Cmcm", "property": "refractive index and optical absorption", "method": {"name": "r²SCAN by independent particles, moved to HSE06's gap, without excitons, local fields, phonons or spin–orbit coupling", "program": "dft", "known_error": "In our tests on 54 crystals with direct gaps over 1.2 eV, it missed the refractive index measured below the gap by 3% on average, while Abbe numbers were about a quarter too high, and absorption near the edge was often only half the measured."}, "caution": "Some of these results are doubtful; see the notes after them.", "structure": {"cell": {"a": 9.132, "b": 10.407, "c": 5.031}, "sites": [["Ca", "4c", 0, 0.1026, 0.25], ["Ca", "8g", 0.2464, 0.3791, 0.25], ["In", "4c", 0, 0.6707, 0.25], ["N", "4c", 0, 0.881, 0.25], ["N", "8g", 0.2227, 0.6233, 0.25]], "relaxed_in": "r²SCAN", "starting_structure": "a calculated one from the Open Quantum Materials Database"}, "values": {"refractive_index_at_long_wavelengths": 2.66, "electronic_permittivity": 7.05, "refractive_index_at_589_nm": 2.99, "refractive_index_at_589_nm_by_polarisation": {"along a": 3.81, "along b": 2.5, "along c": 2.47}, "birefringence_at_long_wavelengths": 0.683, "birefringence_at_589_nm": 1.339, "abbe_number": null, "onset_of_direct_absorption_at_1_per_μm_eV": 0.99, "onset_above_band_gap_eV": 0.05, "onset_of_direct_absorption_at_10_per_μm_eV": 2.0, "direct_absorption_at_589_nm_per_μm": 12, "efficiency_of_an_ideal_solar_cell_0.5_μm_thick_by_direct_absorption_percent": 27.5}, "ground_state": {"method": "r²SCAN", "program": "dft", "energy_above_hull_meV_per_atom": 57, "magnetic_order": "none"}, "notes_on_the_results": {"notes": ["Every transition is moved up by 0.52 eV, which makes the least direct gap 0.94 eV, as in HSE06. That is also its band gap.", "The transition across r²SCAN's least direct gap, at Γ, is weak: its Kane energy 2|p|²/m is 0.64 eV, as a mean over polarisations (0.00 along a, 1.9 along b and 0.00 along c). The first transition at that point whose mean Kane energy is 1 eV or more lies 0.83 eV higher.", "Some polarisation reaches 1 per μm at 0.95 eV, and at 1.63 eV all of them do, a spread of 0.69 eV. By axis, it is first reached at 1.63 eV along a, 0.95 eV along b and 1.46 eV along c.", "Up to 8 eV, the mean ε₂, smoothed, has peaks of 9.6 at 3.0 eV, 6.2 at 4.2 eV and 6.2 at 6.0 eV.", "Light of 589 nm lies above the direct gap, so the index there is the real part of a complex one, which we haven't tested and which can change fast with the wavelength. The mean index doesn't rise from 656 nm to 486, where it is 3.03 and 2.91, so it has no Abbe number.", "Sunlight (AM1.5G) offers 51.3 mA/cm² above the band gap of 0.94 eV, of which a film 500 nm thick on a mirror, with no reflection at its front, absorbs 45.9. With only the radiative loss of a perfect absorber with that gap, a film's efficiency would be 27.5%. That is as uncertain as the absorption near the edge.", "The shift exceeds the gap that it corrects, so the strength of the absorption near the edge is uncertain.", "The onsets share the error of HSE06's gap. In our tests on 27 semiconductors to which it gave under 1 eV, HSE06 missed the measured gap by 0.2 eV on average.", "The remaining notes are on the crystal's structure and ground state.", "In r²SCAN, a gap as narrow as this crystal's is often half the real one, or less."]}, "run_times": {"this_property": ["HSE06 single point (14 atoms, 64 k-points): 18 s on 16 vCPUs (AMD EPYC).", "r²SCAN single point with independent-particle optics, 2 runs (14 atoms, 128 k-points): 20 s (1 k-point for the optics, 47 empty bands) and 10 min (79 empty bands) on 4 vCPUs (AMD EPYC).", "Together these used 48 vCPU-minutes."]}}